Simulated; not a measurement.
{"formula": "Cs3Nb2I9", "space_group": "P6_3/mmc", "property": "orbital make-up of the electronic states", "method": {"name": "r²SCAN+rVV10, with Löwdin's projections of the states", "program": "our DFT code", "known_error": "In our tests on 61 crystals, our DFT code and VASP agreed within 0.05 eV on a centre and 1 point on a share nine times in ten, but another choice of orbitals often changes a share by 10 to 60% of itself, and typically moves a centre by 0.1 eV, or by 0.3 for an early metal's d and 0.7 for a metal's p."}, "notes": ["Our DFT code projects the states on free atoms' orbitals, made orthogonal by Löwdin's method, and our own script averages over energy, so counts and shares are approximate.", "A shell's centre is the mean energy of the middle 80% of its filled states, over all its element's atoms, and its marks are the means around their 10% and 90% points. Its count includes its share of the bonds, so a formally empty shell has one too.", "Energies are from the valence-band top, and states are counted down to −17 eV. A shell may have gaps between its marks, so its centre is a mean and needn't be a level. Weight in a distant band can pull a mark far out, and the centre too.", "The shares of the highest filled and the lowest empty state are means over any states that are degenerate with them. Those within 0.3 eV can differ, since a flatter band nearby can outweigh that state.", "The rest of the states lies in shells that aren't named, such as most elements' outer s, or in no orbital, as between the atoms. Most metals' empty p shells aren't projected on, so their neighbours' counts and shares take in part of that weight.", "The empty d shell of Cs isn't projected on, so the other atoms' shares take in part of that weight.", "These states are calculated without spin–orbit coupling, which would split Cs 5p and I 5p.", "The remaining notes are on the crystal's structure and ground state.", "Without a U, the gap in r²SCAN+rVV10 of a compound with moments on an open d shell can be several times too narrow.", "r²SCAN+rVV10 can choose the wrong magnetic order, or give one to a crystal that really has none."], "structure": {"cell": {"a": 8.249, "c": 19.347}, "sites": [["Cs", "2b", 0, 0, 0.25], ["Cs", "4f", "1/3", "2/3", 0.0713], ["Nb", "4f", "1/3", "2/3", 0.6784], ["I", "6h", 0.492, 0.984, 0.25], ["I", "12k", 0.1716, 0.3432, 0.5919]], "relaxed_in": "r²SCAN+rVV10", "starting_structure": "a calculated one from the Materials Project"}, "values": {"filled_shells": {"Cs 5p": {"electrons_per_atom": 6.0, "centre_eV": -8.51, "lower_mark_eV": -8.6, "upper_mark_eV": -8.4}, "Nb 4d": {"electrons_per_atom": 4.0, "centre_eV": -2.51, "lower_mark_eV": null, "upper_mark_eV": -0.2}, "I 5p": {"electrons_per_atom": 5.4, "centre_eV": -2.62, "lower_mark_eV": -4.3, "upper_mark_eV": -1.3}}, "shares_within_0.3_eV_of_the_valence_band_top_percent": {"Nb 4d": 65, "I 5p": 31, "the rest": 4}, "shares_within_0.3_eV_of_the_conduction_band_bottom_percent": {"Nb 4d": 79, "I 5p": 18, "the rest": 4}, "shares_of_the_highest_filled_state_percent": {"Nb 4d": 64, "I 5p": 33, "the rest": 3}, "shares_of_the_lowest_empty_state_percent": {"Nb 4d": 81, "I 5p": 16, "the rest": 4}}, "ground_state": {"method": "r²SCAN+rVV10", "program": "our DFT code", "energy_above_hull_meV_per_atom": 0, "magnetic_order": "antiferromagnetic"}, "notes_on_the_results": {"notes": ["Part of Nb 4d lies far down, among the s bands, which pull its lower mark down to −6.4 eV, so that isn't given as a value.", "The highest energy at which Cs 5p holds most of the states is −8.38 eV, and the next band begins 2.95 eV above that."]}, "run_times": {"this_property": ["Our DFT code, r²SCAN+rVV10 single point with density of states (56 atoms, 36 k-points, 84-point k-mesh for the density of states, spin-polarised): 19 min on 16 vCPUs (AMD EPYC)."]}}